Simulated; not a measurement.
{"formula": "BaZnCm2O5", "space_group": "I4/mcm", "property": "band gap", "method": {"name": "HSE06, without phonons or spin–orbit coupling, but for the values that name the coupling", "program": "dft", "known_error": "We have no test on such magnets, and in our tests on four magnetic dioxides of actinides HSE06 missed the measured gap by 0.3 eV on average."}, "notes": ["That is with the moments along c, and is only an estimate, since a magnet's band edges may be other states in the two methods.", "Coordinates of k are in the reciprocal axes of the conventional cell.", "The remaining notes are on the crystal's structure and ground state.", "Nearly all the compounds of Cm from which the hull is built are copies of like elements' compounds, so a missing competing phase is likelier than usual.", "r²SCAN can choose the wrong magnetic order, or give one to a crystal that really has none."], "values": {"band_gap_eV": 4.48, "gap_type": "indirect", "valence_top_at": "zone-boundary point k = (0.5, 0.5, 0)", "conduction_bottom_at": "Γ", "least_direct_gap_eV": 4.67, "least_direct_gap_at": "Γ", "band_gap_with_spin_orbit_eV": 4.16}, "structure": {"cell": {"a": 6.71, "c": 11.551}, "sites": [["Ba", "4a", 0, 0, 0.25], ["Zn", "4b", 0, 0.5, 0.25], ["Cm", "8h", 0.1739, 0.6739, 0], ["O", "4c", 0, 0, 0], ["O", "16l", 0.1458, 0.6458, 0.3688]], "relaxed_in": "r²SCAN", "starting_structure": "a guess, made by putting other elements into another crystal's structure, with its cell estimated from like compounds, by learned potentials and a fit to DFT's volumes"}, "ground_state": {"method": "r²SCAN", "program": "dft", "energy_above_hull_meV_per_atom": 0, "band_gap_eV": 3.21, "band_gap_with_spin_orbit_eV": 2.89, "magnetic_order": "antiferromagnetic"}, "notes_on_the_results": {"notes": ["The gap with spin–orbit coupling is HSE06's, less the 0.32 eV that the coupling takes from the gap in r²SCAN on this structure."]}, "run_times": {"this_property": ["HSE06 single point with band energies (18 atoms, 3×3×3 k-mesh, bands at 6 k-points, spin-polarised): 4.5 min on 16 vCPUs (Intel Xeon)."]}}